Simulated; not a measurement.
{"formula": "ZrNF", "space_group": "R-3m", "property": "effective masses", "method": {"name": "r²SCAN without spin–orbit coupling or phonons, as the bare bands' conductivity masses, averaged over each edge's carriers at 300 K", "program": "The DFT code and BoltzTraP2 26.3.1", "known_error": "In our tests against HSE06 with spin–orbit coupling, r²SCAN's mean masses were 8% off for the electrons of 12 semiconductors and 13% off for the holes of nine, which were mostly too light."}, "notes": ["A carrier's mass is the harmonic mean over directions.", "The distance to the next band is the least at one k-point, among the states within 0.1 eV of the edge.", "Values are capped at 50 mₑ. A heavier mass is only rough, and the interpolation's noise can make it far too light.", "Coordinates of k are in the reciprocal axes of the conventional cell.", "The remaining notes are on the crystal's structure and ground state.", "The gap in r²SCAN is typically 20 to 30% too narrow, by our tests."], "caution": "The crystal's structure or ground state is in some doubt; see the notes after the results.", "values": {"electron_mass_mₑ": 0.89, "electron_masses_by_direction_mₑ": {"in the ab plane": 0.59, "along c": "over 50"}, "electron_density_of_states_mass_mₑ": 4.1, "effective_density_of_conduction_states_at_300_K_per_cm3": 2.1e+20, "conduction_bottom_at": "near k = (0.33, 0.33, 0)", "distance_to_the_next_conduction_band_eV": 1.43, "hole_mass_mₑ": 1.3, "hole_masses_by_direction_mₑ": {"in the ab plane": 0.87, "along c": "over 50"}, "hole_density_of_states_mass_mₑ": 5.3, "effective_density_of_valence_states_at_300_K_per_cm3": 3.1e+20, "valence_top_at": "near k = (0.33, 0.33, 0)", "distance_to_the_next_valence_band_eV": 1.13}, "structure": {"cell": {"a": 3.651, "c": 18.371}, "sites": [["Zr", "6c", 0, 0, 0.2362], ["N", "6c", 0, 0, 0.1199], ["F", "6c", 0, 0, 0.3673]], "relaxed_in": "r²SCAN", "starting_structure": "a calculated one from the Alexandria database"}, "ground_state": {"method": "r²SCAN", "program": "dft", "energy_above_hull_meV_per_atom": 40, "magnetic_order": "none"}, "notes_on_the_results": {"notes": ["Electrons, whose edge lies at a point near k = (0.33, 0.33, 0): 0.59 mₑ in the ab plane and 330 along c, with a harmonic mean of 0.89. Their density-of-states mass, with all bands and valleys, is 4.07 mₑ. At the edge's own wavevector, the next band lies 1.51 eV higher. Among the states within 0.1 eV of the edge, that vertical distance falls to about 1.43 eV.", "Holes, whose edge lies at a point near k = (0.33, 0.33, 0): 0.87 mₑ in the ab plane and 290 along c, with a harmonic mean of 1.31. Their density-of-states mass, with all bands and valleys, is 5.29 mₑ. At the edge's own wavevector, the next band lies 1.42 eV lower. Among the states within 0.1 eV of the edge, that vertical distance falls to about 1.13 eV.", "The remaining notes are on the crystal's structure and ground state.", "The crystal lies 40 meV per atom above another structure of this formula, one from the Materials Project in space group P2_1/c."]}, "run_times": {"this_property": ["r²SCAN single point with band energies, 6 runs (6 atoms, 196 k-points): from 5 s (bands at 2 k-points) to 11 s (bands at 320 k-points) on 4 vCPUs (AMD EPYC), summing to 51 s.", "BoltzTraP2, band interpolation and Boltzmann transport (6 atoms, 2 bands, 477 irreducible k-points): 7 s on 4 vCPUs (AMD EPYC).", "Together these used 3.9 vCPU-minutes."]}}